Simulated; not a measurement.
{"formula": "Cr2SiO4", "space_group": "Fddd", "property": "the elastic constants, and the bulk, shear and Young's moduli, in a hybrid", "method": {"name": "small strains in a hybrid, starting from the crystal as relaxed in r²SCANh", "program": "dft", "run_in": "r²SCANh", "as_run": ["The DFT code strained the relaxed crystal in r²SCANh. Its stresses aren't corrected for its coarse k-mesh, since we make no such correction for a magnetic insulator."], "by_quantity": ["bulk modulus: r²SCANh, Hill's mean"], "in_general": "The crystal is strained slightly along each independent direction, in the hybrid that relaxed it and its own magnetic order. Each cell's atoms are relaxed on a coarse k-mesh, and r²SCAN's change of stress on a fine one corrects for that, except in a magnetic or correlated insulator, or where a strain nearly closes r²SCAN's gap. The moduli are Hill's means at 0 K. The DFT code relaxes the crystal and each strained cell's atoms, and gives the stresses. Our own scripts combine them and fit the constants."}, "notes": ["The DFT code strained the relaxed crystal in r²SCANh. Its stresses aren't corrected for its coarse k-mesh, since we make no such correction for a magnetic insulator."], "caution": "Some of these results are doubtful; see the notes after them.", "values": {"bulk_modulus_in_GPa": 119, "shear_modulus_in_GPa": 70, "Young's_modulus_in_GPa": 175}, "structure": {"origin_choice": 2, "cell": {"a": 5.674, "b": 9.669, "c": 11.128}, "sites": [["Cr", "16f", 0.125, 0.4847, 0.125], ["Si", "8a", 0.125, 0.125, 0.125], ["O", "32h", 0.0439, 0.2708, 0.4509]], "relaxed_in": "r²SCANh", "starting_structure": "a measured one from the Crystallography Open Database"}, "notes_on_the_results": {"notes": ["Elastic constants in GPa (atoms relaxed under strains of about 1%, x along a and y in the plane of a and b): C₁₁ = 320, C₁₂ = 55.9, C₁₃ = 147, C₂₂ = 98.5, C₂₃ = 45.0, C₃₃ = 419, C₄₄ = 36.3, C₅₅ = 98.4, C₆₆ = 62.3.", "A polycrystal, by Hill's mean: bulk modulus 119 GPa, shear modulus 69.6 GPa, Young's modulus 175 GPa, Poisson's ratio 0.25. The crystal is so anisotropic that the mean is only a rough guide, since Reuss's and Voigt's bounds put the bulk modulus between 89.5 and 148 GPa."]}, "run_times": {"this_calculation": ["r²SCANh relaxation in a fixed cell for the elastic constants, 7 runs (14 atoms, 32 k-points, spin-polarised): from 19 s (2 steps) to 66 s (5 steps) on 16 vCPUs, summing to 5.5 min."]}}